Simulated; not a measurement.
{"formula": "MgNi2O4", "space_group": "I4_1/amd", "property": "magnetic ground state among collinear orders", "method": {"name": "r²SCAN+U (U = 2.4 eV on Ni)", "program": "dft", "known_error": "On oxides and halides with a U in our tests, it told rightly whether a magnet has a net moment or is an antiferromagnet in 158 of 184, missed measured ordered moments by 0.3 μB on average, and gave an order to 10 of 11 that really have none. Its competing phases and elements may have used one too. Put on one zero, their energies agreed within 0.13 meV per atom in nine of ten, but about one magnetic run in fifty ended in another state."}, "notes": ["The moments are spins alone, and a site's is that within a sphere whose radius is about 0.4 of its atom's shortest bond.", "In our tests on oxides, the gap in r²SCAN with a U missed measured ones by 0.5 eV on average, and was about as often too wide as too narrow."], "caution": "Some of these results are doubtful; see the notes after them.", "values": {"magnetic_order": "ferromagnetic", "kind_of_order_is_decided_in_this_method": true, "net_moment_μB_per_formula_unit": 2.0, "magnetisation_T": 0.33, "site_moments_μB": {"Ni": 0.98}, "list_of_orders": [{"order": "parallel spins", "energy_meV_per_magnetic_atom": 0}, {"order": "spins opposed in 1/4 of the Ni–Ni pairs at 2.81 Å and 1/4 at 2.97 Å", "energy_meV_per_magnetic_atom": 4.0}, {"order": "spins opposed in half of the Ni–Ni pairs at 2.81 Å and 1/4 at 2.97 Å", "energy_meV_per_magnetic_atom": 5.0}, {"order": "spins opposed in none of the Ni–Ni pairs at 2.81 Å and all at 2.97 Å", "energy_meV_per_magnetic_atom": 5.8}, {"order": "spins opposed in all of the Ni–Ni pairs at 2.81 Å and half at 2.97 Å", "energy_meV_per_magnetic_atom": 6.7}]}, "structure": {"origin_choice": 2, "cell": {"a": 5.611, "c": 8.863}, "sites": [["Mg", "4a", 0, 0.75, 0.125], ["Ni", "8d", 0, 0, 0.5], ["O", "16h", 0, 0.0248, 0.2615]], "relaxed_in": "r²SCAN+U (U = 2.4 eV on Ni)", "starting_structure": "a calculated one from the Materials Project"}, "ground_state": {"method": "r²SCAN+U", "program": "dft", "energy_above_hull_meV_per_atom": 37}, "notes_on_the_results": {"notes": ["By their coarse meshes of k-points, the list's energies can be several meV off.", "Another structure of this formula, one from our own calculations in space group Imma, lies 34 meV per atom below the crystal.", "This is the lowest state found from nine collinear starts. The list's distances and energies, per Ni, are from rougher runs with fewer k-points, on the structure relaxed from parallel spins. With the two compared states relaxed and with the full k-points, the best other state lies 3.9 meV per Ni higher. The gap depends on the magnetic order: on the k-points of the final runs in r²SCAN+U, an order with opposed spins at +3.9 meV per Ni has a gap about 0.4 eV wider than the given order's. The list leaves out further states, from +7.5 up.", "The electrons with a U may settle in several states, and this is the lowest that a search found in this cell."]}}